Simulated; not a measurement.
{"formula": "C14H12O4S", "space_group": "Cc", "property": "electric field gradients and quadrupole couplings", "method": {"name": "r²SCAN+rVV10", "program": "dft", "known_error": "In our tests on 74 crystals, 83 quadrupole couplings of various elements lay typically 10% from the measured ones, and within 25% four times in five, though small ones can be far off."}, "notes": ["The gradients are for atoms at rest. Vzz is the tensor's principal value of largest size. A coupling is the size of eQVzz/h, for the isotope's tabulated quadrupole moment Q (Stone, IAEA, INDC(NDS)-0833, 2021). A site's number counts its element's sites in the structure's order.", "Our tests had no ²H. Where water or a CH₃, NH₃ or NH₄ group turns, a measured coupling is an average, and can be far smaller.", "The remaining notes are on the crystal's structure and ground state.", "In a crystal of molecules, the gap in r²SCAN+rVV10 was typically 35 to 45% narrower than by G₀W₀ in our tests."], "caution": "Some of these results are doubtful; see the notes after them.", "structure": {"cell": {"a": 7.732, "b": 14.651, "c": 10.453, "beta": 95.21}, "sites": [["C", "4a", 0, 0.0067, 0], ["C", "4a", -0.0049, 0.1752, 0.7235], ["C", "4a", 0.0197, 0.4433, 0.0241], ["C", "4a", 0.0475, 0.0835, 0.9158], ["C", "4a", 0.1398, 0.2279, 0.7635], ["C", "4a", 0.1917, 0.1381, 0.9537], ["C", "4a", 0.2393, 0.2099, 0.8788], ["C", "4a", 0.2503, 0.1433, 0.3179], ["C", "4a", 0.2685, 0.2105, 0.4156], ["C", "4a", 0.336, 0.0621, 0.3126], ["C", "4a", 0.3667, 0.2092, 0.5306], ["C", "4a", 0.4599, 0.0242, 0.406], ["C", "4a", 0.45, 0.3969, 0.3002], ["C", "4a", 0.4827, 0.1395, 0.5919], ["H", "4a", 0.0125, 0.4588, 0.3797], ["H", "4a", -0.1005, 0.0366, 0.4518], ["H", "4a", 0.1136, -0.0357, 0.0283], ["H", "4a", 0.1118, 0.4862, 0.0811], ["H", "4a", 0.1584, 0.1614, 0.2372], ["H", "4a", 0.194, 0.2722, 0.3944], ["H", "4a", 0.2702, 0.1233, 0.0423], ["H", "4a", 0.3063, 0.0206, 0.2272], ["H", "4a", 0.3529, 0.2507, 0.9078], ["H", "4a", 0.3358, 0.4371, 0.2705], ["H", "4a", 0.4536, 0.4671, 0.5887], ["H", "4a", 0.4168, 0.3086, 0.1352], ["O", "4a", 0.0515, 0.3472, 0.2023], ["O", "4a", 0.0609, 0.3362, 0.5706], ["O", "4a", 0.2626, 0.3944, 0.7502], ["O", "4a", 0.3682, 0.2874, 0.6063], ["S", "4a", 0.1965, 0.3203, 0.671]], "relaxed_in": "r²SCAN+rVV10", "starting_structure": "a measured one from the Crystallography Open Database"}, "values": {"sites": {"C1": {"Vzz_1e21_V_per_m2": 0.79, "asymmetry": 0.59}, "C2": {"Vzz_1e21_V_per_m2": 3.18, "asymmetry": 0.25}, "C3": {"Vzz_1e21_V_per_m2": 3.17, "asymmetry": 0.32}, "C4": {"Vzz_1e21_V_per_m2": 3.67, "asymmetry": 0.18}, "C5": {"Vzz_1e21_V_per_m2": -2.16, "asymmetry": 0.56}, "C6": {"Vzz_1e21_V_per_m2": 2.87, "asymmetry": 0.03}, "C7": {"Vzz_1e21_V_per_m2": 3.22, "asymmetry": 0.24}, "C8": {"Vzz_1e21_V_per_m2": 3.43, "asymmetry": 0.3}, "C9": {"Vzz_1e21_V_per_m2": 3.63, "asymmetry": 0.22}, "C10": {"Vzz_1e21_V_per_m2": 3.34, "asymmetry": 0.17}, "C11": {"Vzz_1e21_V_per_m2": -3.77, "asymmetry": 0.69}, "C12": {"Vzz_1e21_V_per_m2": 4.1, "asymmetry": 0.17}, "C13": {"Vzz_1e21_V_per_m2": 2.93, "asymmetry": 0.1}, "C14": {"Vzz_1e21_V_per_m2": 3.67, "asymmetry": 0.25}, "H1": {"Vzz_1e21_V_per_m2": 2.7, "asymmetry": 0.06, "isotope": "2H", "quadrupole_coupling_size_MHz": 0.187, "highest_NQR_line_MHz": 0.143}, "H2": {"Vzz_1e21_V_per_m2": 2.76, "asymmetry": 0.04, "isotope": "2H", "quadrupole_coupling_size_MHz": 0.191, "highest_NQR_line_MHz": 0.145}, "H3": {"Vzz_1e21_V_per_m2": 2.8, "asymmetry": 0.03, "isotope": "2H", "quadrupole_coupling_size_MHz": 0.193, "highest_NQR_line_MHz": 0.146}, "H4": {"Vzz_1e21_V_per_m2": 2.79, "asymmetry": 0.06, "isotope": "2H", "quadrupole_coupling_size_MHz": 0.193, "highest_NQR_line_MHz": 0.147}, "H5": {"Vzz_1e21_V_per_m2": 2.76, "asymmetry": 0.07, "isotope": "2H", "quadrupole_coupling_size_MHz": 0.191, "highest_NQR_line_MHz": 0.146}, "H6": {"Vzz_1e21_V_per_m2": 2.71, "asymmetry": 0.06, "isotope": "2H", "quadrupole_coupling_size_MHz": 0.187, "highest_NQR_line_MHz": 0.143}, "H7": {"Vzz_1e21_V_per_m2": 2.87, "asymmetry": 0.06, "isotope": "2H", "quadrupole_coupling_size_MHz": 0.199, "highest_NQR_line_MHz": 0.152}, "H8": {"Vzz_1e21_V_per_m2": 2.83, "asymmetry": 0.07, "isotope": "2H", "quadrupole_coupling_size_MHz": 0.196, "highest_NQR_line_MHz": 0.15}, "H9": {"Vzz_1e21_V_per_m2": 2.88, "asymmetry": 0.06, "isotope": "2H", "quadrupole_coupling_size_MHz": 0.199, "highest_NQR_line_MHz": 0.152}, "H10": {"Vzz_1e21_V_per_m2": 2.83, "asymmetry": 0.07, "isotope": "2H", "quadrupole_coupling_size_MHz": 0.195, "highest_NQR_line_MHz": 0.15}, "H11": {"Vzz_1e21_V_per_m2": 2.73, "asymmetry": 0.02, "isotope": "2H", "quadrupole_coupling_size_MHz": 0.189, "highest_NQR_line_MHz": 0.143}, "H12": {"Vzz_1e21_V_per_m2": 2.88, "asymmetry": 0.05, "isotope": "2H", "quadrupole_coupling_size_MHz": 0.199, "highest_NQR_line_MHz": 0.152}, "O1": {"Vzz_1e21_V_per_m2": -17.1, "asymmetry": 0.07, "Vzz_axis": "at 89° to its shortest bond (to C)", "isotope": "17O", "quadrupole_coupling_size_MHz": 10.6, "highest_NQR_line_MHz": 3.17}, "O2": {"Vzz_1e21_V_per_m2": 11.1, "asymmetry": 0.15, "Vzz_axis": "towards a neighbouring S", "isotope": "17O", "quadrupole_coupling_size_MHz": 6.88, "highest_NQR_line_MHz": 2.05}, "O3": {"Vzz_1e21_V_per_m2": 11.7, "asymmetry": 0.05, "Vzz_axis": "towards a neighbouring S", "isotope": "17O", "quadrupole_coupling_size_MHz": 7.22, "highest_NQR_line_MHz": 2.17}, "O4": {"Vzz_1e21_V_per_m2": 17.0, "asymmetry": 0.96, "Vzz_axis": "at 32° to its shortest bond (to C)", "isotope": "17O", "quadrupole_coupling_size_MHz": 10.5, "highest_NQR_line_MHz": 2.79}, "S": {"Vzz_1e21_V_per_m2": 8.65, "asymmetry": 0.15, "isotope": "33S", "quadrupole_coupling_size_MHz": 14.5, "highest_NQR_line_MHz": 7.28}}}, "ground_state": {"method": "r²SCAN+rVV10", "program": "dft", "energy_above_hull_meV_per_atom": 261, "magnetic_order": "none"}, "notes_on_the_results": {"notes": ["By Löwdin's projections, O1's p orbital along the axis of Vzz holds 1.86 electrons, and the two across it 1.46 each on average; O3's p orbital along the axis of Vzz holds 1.45 electrons, and the two across it 1.74 each on average; O4's p orbital along the axis of Vzz holds 1.31 electrons, and the two across it 1.75 each on average. These counts move charge from anions to cations, so they compare only between sites with like neighbours, and to about 0.03 electron. In our tests such counts followed large changes of a gradient, but not always those of about 10%.", "Where the asymmetry is near 1, Vzz's sign and axis say little.", "The remaining notes are on the crystal's structure and ground state.", "Its volume ends 7% smaller than in the measured structure from which it began. The calculation leaves out thermal and zero-point expansion."]}, "run_times": {"this_property": ["r²SCAN+rVV10 single point with electric field gradients (62 atoms, 75 k-points): 39 s on 16 vCPUs (AMD EPYC).", "r²SCAN+rVV10 single point (62 atoms, 75 k-points): 55 s on 16 vCPUs (AMD EPYC).", "Together these used 25 vCPU-minutes."]}}